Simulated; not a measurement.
{"series": "The resistance of the Σ85 (11 7 0)[001] symmetric tilt boundary in cubic conductors", "what_changes": "the conductor, and with it any crystal structure and the boundary's lowest form, such as which element lies on its plane", "about": "These values are gathered from the members' own records, and the series may have further members that aren't given here. A pair of members is compared in the methods that have both. The methods disagree on it if two put it in opposite orders, each by more than any stated margin, and it's otherwise too close to tell if one is within that margin. Signs are counted likewise. A percentage is null where the mean size is within the margin. Agreement between methods doesn't show that they're right.", "quantities": [{"quantity": "the specific resistance at 300 K, in fΩ m²", "methods_and_checks": [{"for": ["Mo (bcc)"], "about": "Landauer transmission from plane-wave DFT, in r²SCAN, PBEsol and LAK (the meta-GGA of Lebeda, Aschebrock and Kümmel), across one flat, ordered boundary that r²SCAN relaxed from potentials' proposals. The resistance leaves out the perfect crystals' ballistic one. This method missed its lab check. As a share of what measured polycrystals show for each boundary crossed, which is itself uncertain by up to twofold, the median resistance of clean coincidence boundaries was about 90% in Al, 20% in Cu and 20% in Ni. Against less certain measurements it was about 50% in Au and 80% in Mo. Aluminium's coherent twin resisted 9 times as much as in its one measurement, in each of two programs. Earlier studies by this method missed too, as real boundaries in bulk metals resisted more than the calculated ones."}, {"for": ["W (bcc)"], "about": "Landauer transmission from plane-wave DFT, in r²SCAN, PBEsol, LAK (the meta-GGA of Lebeda, Aschebrock and Kümmel) and PBEsol+SOC (with spin–orbit coupling), across one flat, ordered boundary that r²SCAN relaxed from potentials' proposals. The resistance leaves out the perfect crystals' ballistic one. This method missed its lab check. As a share of what measured polycrystals show for each boundary crossed, which is itself uncertain by up to twofold, the median resistance of clean coincidence boundaries was about 90% in Al, 20% in Cu and 20% in Ni. Against less certain measurements it was about 50% in Au and 80% in Mo. Aluminium's coherent twin resisted 9 times as much as in its one measurement, in each of two programs. Earlier studies by this method missed too, as real boundaries in bulk metals resisted more than the calculated ones."}], "members": [{"member": "Mo (bcc)", "r²SCAN": 0.79, "PBEsol": 0.751, "LAK": 0.838}, {"member": "W (bcc)", "note": "In the transmission's longer slab r²SCAN leaves a force of 0.13 eV/Å on a relaxed atom.", "r²SCAN": 1.25, "PBEsol": 1.13, "LAK": 1.52, "PBEsol+SOC": 1.38}], "agreement": {"margin": 0.02, "all methods": {"on_each_member's_sign": {"agree": 2, "disagree": 0}, "on_each_pair's_order": {"agree": 1, "disagree": 0}}, "PBEsol against r²SCAN": {"on_each_member's_sign": {"agree": 2, "disagree": 0}, "on_each_pair's_order": {"agree": 1, "disagree": 0}, "mean_difference": -0.0795, "mean_absolute_difference_as_percent_of_the_mean_size": 7.8, "mean_absolute_difference_in_changes_between_members_as_percent_of_their_mean_size": 17.6}, "LAK against r²SCAN": {"on_each_member's_sign": {"agree": 2, "disagree": 0}, "on_each_pair's_order": {"agree": 1, "disagree": 0}, "mean_difference": 0.159, "mean_absolute_difference_as_percent_of_the_mean_size": 15.6, "mean_absolute_difference_in_changes_between_members_as_percent_of_their_mean_size": 48.3}}}]}